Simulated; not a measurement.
{"formula": "Y2MgPt4Al3", "space_group": "P-4m2", "property": "orbital make-up of the electronic states", "method": {"name": "r²SCAN, with Löwdin's projections of the states", "program": "our DFT code", "known_error": "In our tests on 61 crystals, our DFT code and VASP agreed within 0.05 eV on a centre and 1 point on a share nine times in ten, but another choice of orbitals often changes a share by 10 to 60% of itself, and typically moves a centre by 0.1 eV, or by 0.3 for an early metal's d and 0.7 for a metal's p."}, "notes": ["Our DFT code projects the states on free atoms' orbitals, made orthogonal by Löwdin's method, and our own script averages over energy, so counts and shares are approximate.", "A shell's centre is the mean energy of the middle 80% of its filled states, over all its element's atoms, and its marks are the means around their 10% and 90% points. Its count includes its share of the bonds, so a formally empty shell has one too.", "Energies are from the Fermi level, and states are counted down to −12 eV, or −17 for Y 4d and Al 3p. A shell may have gaps between its marks, so its centre is a mean and needn't be a level. Weight in a distant band can pull a mark far out, and the centre too.", "Densities of states are of both spins, and are converged to about 5%, except beside narrow peaks and in dips. Those at the Fermi level are averaged over about 0.1 eV, so beside a steep edge they take in its tail.", "The rest of the states lies in shells that aren't named, such as most elements' outer s, or in no orbital, as between the atoms. Most metals' empty p shells aren't projected on, so their neighbours' counts and shares take in part of that weight.", "The d shell of Y is wide enough to take in part of the neighbours' states, so its weight in the filled states and at the Fermi level can be too high.", "These states are calculated without spin–orbit coupling, which would split Pt 5d."], "values": {"filled_shells": {"Y 4d": {"electrons_per_atom": 2.0, "centre_eV": -2.75, "lower_mark_eV": -6.2, "upper_mark_eV": -0.3}, "Pt 5d": {"electrons_per_atom": 9.1, "centre_eV": -3.98, "lower_mark_eV": -5.6, "upper_mark_eV": -2.6}, "Al 3p": {"electrons_per_atom": 2.4, "centre_eV": -3.48, "lower_mark_eV": -6.5, "upper_mark_eV": -0.5}}, "states_at_the_fermi_level_per_eV_per_atom": 0.47, "mean_states_per_eV_per_atom_in_ranges_from_the_fermi_level": {"−1.5 to 0 eV": 0.39, "−0.3 to 0 eV": 0.45, "0 to 0.3 eV": 0.56, "0 to 1.5 eV": 0.52}, "shares_at_the_fermi_level_percent": {"Y 4d": 33, "Al 3p": 29, "Pt 5d": 18, "the rest": 19}, "states_at_the_fermi_level_per_eV_per_atom_of_its_element": {"Y 4d": 0.79, "Pt 5d": 0.21, "Al 3p": 0.46}}, "structure": {"cell": {"a": 4.111, "c": 10.967}, "sites": [["Y", "2g", 0, 0.5, 0.2541], ["Mg", "1a", 0, 0, 0], ["Pt", "1c", 0.5, 0.5, 0.5], ["Pt", "1d", 0, 0, 0.5], ["Pt", "2g", 0, 0.5, 0.8526], ["Al", "1b", 0.5, 0.5, 0], ["Al", "2g", 0, 0.5, 0.6282]], "relaxed_in": "r²SCAN", "starting_structure": "a calculated one from the Alexandria database"}, "ground_state": {"method": "r²SCAN", "program": "our DFT code", "energy_above_hull_meV_per_atom": 45, "magnetic_order": "none"}, "notes_on_the_results": {"notes": ["Within 1.5 eV of the Fermi level the density of states, per eV and atom and averaged over about 0.1 eV, is highest (0.74) at +0.40 eV. It stays above half of that from −0.97 to +1.23 eV. Within 1.5 eV of the Fermi level it is lowest (0.26) at the lower end of that range."]}, "run_times": {"this_property": ["Our DFT code, r²SCAN single point with density of states (10 atoms, 324 k-points, 1,536-point k-mesh for the density of states): 29 s on 16 vCPUs (AMD EPYC)."]}}